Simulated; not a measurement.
{"formula": "BaHg2O2Cl2", "space_group": "P4/mbm", "property": "elastic stiffness", "method": {"name": "r²SCAN, from the stresses under strains of about 1% with the atoms relaxed, at 0 K", "program": "dft", "known_error": "In our tests of r²SCAN on semiconductors and insulators without moments, the bulk modulus was typically 6% from the measured one (167 crystals), and the shear modulus 4%, mostly too high (57)."}, "notes": ["The constants are the independent ones, in Voigt's notation, with x along a and y in the plane of a and b.", "The first three moduli are a polycrystal's, as Hill's means of Reuss's and Voigt's bounds, and they give the sound speeds and the Debye temperature. The hydrostatic bulk modulus is a single crystal's, in the limit of zero pressure. The minimum conductivity is Cahill's estimate of what vibrations alone would carry in the same solid fully disordered, at high temperature, and isn't the crystal's.", "An elastically stable crystal can still have unstable vibrations.", "The values leave out spin–orbit coupling.", "The remaining notes are on the crystal's structure and ground state.", "The gap in r²SCAN is typically 20 to 30% too narrow, by our tests."], "caution": "Some of these results are doubtful; see the notes after them.", "structure": {"cell": {"a": 11.906, "c": 4.343}, "sites": [["Ba", "4g", 0.1361, 0.6361, 0], ["Hg", "8j", 0.078, 0.1727, 0.5], ["O", "8j", 0.086, 0.7714, 0.5], ["Cl", "2a", 0, 0, 0], ["Cl", "2c", 0, 0.5, 0.5], ["Cl", "4g", 0.329, 0.829, 0]], "relaxed_in": "r²SCAN", "starting_structure": "a calculated one from the Materials Project"}, "values": {"bulk_modulus_GPa": 48.6, "shear_modulus_GPa": 13.7, "young_modulus_GPa": 37.5, "poisson_ratio": 0.37, "elastically_stable": true, "elastic_constants_GPa": {"C11": 56.7, "C12": 50.3, "C13": 39.9, "C33": 64.3, "C44": 23.9, "C66": 24.6}, "density_g_per_cm3": 6.92, "hydrostatic_bulk_modulus_GPa": 48.6, "bulk_modulus_bounds_GPa": [48.6, 48.6], "shear_modulus_bounds_GPa": [9.7, 17.7], "universal_anisotropy_index": 4.1, "bulk_over_shear_modulus": 3.56, "young_moduli_along_x_y_z_GPa": [11.5, 11.5, 34.5], "linear_compressibilities_along_x_y_z_per_TPa": [6.6, 6.6, 7.36], "longitudinal_sound_speed_km_per_s": 3.11, "transverse_sound_speed_km_per_s": 1.41, "mean_sound_speed_km_per_s": 1.59, "debye_temperature_K": 168, "minimum_lattice_thermal_conductivity_W_per_m_K": 0.42}, "ground_state": {"method": "r²SCAN", "program": "dft", "energy_above_hull_meV_per_atom": 0, "magnetic_order": "none"}, "notes_on_the_results": {"notes": ["The crystal is so anisotropic that its polycrystal's shear modulus, and what follows from that, is only a rough guide."]}, "run_times": {"this_property": ["r²SCAN relaxation in a fixed cell for the elastic constants, 5 runs (28 atoms, 32 k-points): from 13 s (1 step) to 45 s (5 steps) on 16 vCPUs (AMD EPYC), summing to 2.7 min."]}}